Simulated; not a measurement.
{"formula": "Cs6BrCl5", "space_group": "C2/m", "property": "orbital make-up of the electronic states", "method": {"name": "r²SCAN+rVV10, with Löwdin's projections of the states", "program": "our DFT code", "known_error": "In our tests on 61 crystals, our DFT code and VASP agreed within 0.05 eV on a centre and 1 point on a share nine times in ten, but another choice of orbitals often changes a share by 10 to 60% of itself, and typically moves a centre by 0.1 eV, or by 0.3 for an early metal's d and 0.7 for a metal's p."}, "notes": ["Our DFT code projects the states on free atoms' orbitals, made orthogonal by Löwdin's method, and our own script averages over energy, so counts and shares are approximate.", "A shell's centre is the mean energy of the middle 80% of its filled states, over all its element's atoms, and its marks are the means around their 10% and 90% points. Its count includes its share of the bonds, so a formally empty shell has one too.", "Energies are from the valence-band top, and states are counted down to −17 eV. A shell may have gaps between its marks, so its centre is a mean and needn't be a level. Weight in a distant band can pull a mark far out, and the centre too.", "The shares of the highest filled and the lowest empty state are means over any states that are degenerate with them. Those within 0.3 eV can differ, since a flatter band nearby can outweigh that state.", "The empty d shell of Cs isn't projected on, so the other atoms' shares take in part of that weight.", "These states are calculated without spin–orbit coupling, which would split Br 4p and Cs 5p.", "The remaining notes are on the crystal's structure and ground state.", "The gap of a halide in r²SCAN+rVV10 is typically 25 to 35% too narrow, by our tests."], "caution": "Some of these results are doubtful; see the notes after them.", "structure": {"cell": {"a": 8.542, "b": 14.794, "c": 8.54, "beta": 109.5}, "sites": [["Cs", "4i", 0.257, 0, 0.7467], ["Cs", "8j", 0.2443, 0.3294, 0.7455], ["Br", "2a", 0, 0, 0], ["Cl", "2d", 0, 0.5, 0.5], ["Cl", "4g", 0, 0.3325, 0], ["Cl", "4h", 0, 0.1637, 0.5]], "relaxed_in": "r²SCAN+rVV10", "starting_structure": "a calculated one from the Alexandria database"}, "values": {"filled_shells": {"Cs 5p": {"electrons_per_atom": 6.0, "centre_eV": -6.03, "lower_mark_eV": -6.2, "upper_mark_eV": -5.9}, "Br 4p": {"electrons_per_atom": 5.8, "centre_eV": -0.11, "lower_mark_eV": -0.5, "upper_mark_eV": 0.0}, "Cl 3p": {"electrons_per_atom": 5.8, "centre_eV": -0.48, "lower_mark_eV": -0.7, "upper_mark_eV": -0.3}}, "shares_within_0.3_eV_of_the_valence_band_top_percent": {"Br 4p": 49, "Cl 3p": 46, "the rest": 5}, "shares_within_0.3_eV_of_the_conduction_band_bottom_percent": {"Cl 3p": 1, "the rest": 99}, "shares_of_the_highest_filled_state_percent": {"Br 4p": 73, "Cl 3p": 22, "the rest": 5}, "shares_of_the_lowest_empty_state_percent": {"the rest": 100}}, "ground_state": {"method": "r²SCAN+rVV10", "program": "our DFT code", "energy_above_hull_meV_per_atom": 41, "magnetic_order": "none"}, "notes_on_the_results": {"notes": ["The highest energy at which Cs 5p holds most of the states is −5.84 eV, and the next band begins 4.95 eV above that.", "The rest of the states lies in shells that aren't named, such as most elements' outer s, or in no orbital, as between the atoms. At the conduction-band bottom it is so large that the named shells are a poor description. Most metals' empty p shells aren't projected on, so their neighbours' counts and shares take in part of that weight."]}, "run_times": {"this_property": ["Our DFT code, r²SCAN+rVV10 single point with density of states (12 atoms, 48 k-points, 448-point k-mesh for the density of states): 62 s on 16 vCPUs (Intel Xeon)."]}}